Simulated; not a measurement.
{"formula": "SrCaGe", "space_group": "P-62m", "property": "spin–orbit splittings at the band edges", "method": {"name": "r²SCAN with spin–orbit coupling", "program": "dft", "known_error": "In our tests on 11 semiconductors with no atom heavier than tellurium, r²SCAN's split-off energies were typically 5% under the measured ones (in Carrier and Wei, arXiv:cond-mat/0403409), while its gaps are usually too narrow, and its spin splittings have had only one test against measurement (Sakano et al., arXiv:1205.3005)."}, "notes": ["The bands, and so the gap, were made self-consistent with spin–orbit coupling, with no atom moved."], "caution": "The crystal's structure or ground state is in some doubt; see the notes after the results.", "structure": {"cell": {"a": 8.093, "c": 4.858}, "sites": [["Sr", "3f", 0.4183, 0, 0], ["Ca", "3g", 0.7427, 0, 0.5], ["Ge", "1a", 0, 0, 0], ["Ge", "2d", "1/3", "2/3", 0.5]], "relaxed_in": "r²SCAN", "starting_structure": "a calculated one from the Open Quantum Materials Database"}, "values": {"r²SCAN_gap_without_the_coupling_eV": 0.06, "r²SCAN_gap_with_the_coupling_eV": 0.05, "valence_top_at": "Γ", "conduction_bottom_at": "Γ", "valence_spin_splitting_meV": 0, "valence_spin_splitting_coefficient_α_eV_Å": "under 0.05", "conduction_spin_splitting_meV": 0, "conduction_spin_splitting_coefficient_α_eV_Å": "under 0.05"}, "ground_state": {"method": "r²SCAN", "program": "dft", "energy_above_hull_meV_per_atom": 42, "magnetic_order": "none"}, "notes_on_the_results": {"notes": ["Without the coupling, neither edge is a threefold level that lies clear of the other bands, so no split-off energy is given.", "Spins at the valence edge: the band's two branches lie within 1 meV of each other. Near Γ they have no splitting that is linear in k, or one with a coefficient under 0.05 eV Å.", "Spins at the conduction edge: the band's two branches lie within 1 meV of each other. Near Γ they have no splitting that is linear in k, or one with a coefficient under 0.05 eV Å.", "The remaining notes are on the crystal's structure and ground state.", "The crystal lies 42 meV per atom above another structure of this formula, a measured one (COD 1528698) in space group Pnma.", "In r²SCAN, a gap as narrow as this crystal's is often half the real one, or less."]}, "run_times": {"this_property": ["r²SCAN+SOC single point with band energies (9 atoms, 112 k-points, with a search for the band edges over many further k-points): 29 s on 16 vCPUs (AMD EPYC)."]}}